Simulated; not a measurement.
{"formula": "Y6IrTe2", "space_group": "P-62m", "property": "electric field gradients and quadrupole couplings", "method": {"name": "r²SCAN+rVV10", "program": "dft", "known_error": "These runs use the DFT code's usual PAW data, as the ground state did."}, "notes": ["The gradients are for atoms at rest. Vzz is the tensor's principal value of largest size. A coupling is the size of eQVzz/h, for the isotope's tabulated quadrupole moment Q (Stone, IAEA, INDC(NDS)-0833, 2021). A site's number counts its element's sites in the structure's order.", "Spin–orbit coupling is left out, which can move the gradients at and beside Ir and Te. In our tests it moved some heavy elements' by next to nothing, and Bi's in Bi₂Se₃ by over half.", "The gradients are those of the magnetic state, whose order, uneven filling of the orbitals or slight distortion can give a site a gradient or an asymmetry that the structure's symmetry forbids. Where it makes a site's atoms differ, the largest is given. An NQR line leaves out the hyperfine field of that order, which would split it."], "caution": "Some of these results are doubtful; see the notes after them.", "structure": {"cell": {"a": 8.301, "c": 4.023}, "sites": [["Y", "3f", 0.3958, 0, 0], ["Y", "3g", 0.7594, 0, 0.5], ["Ir", "1a", 0, 0, 0], ["Te", "2d", "1/3", "2/3", 0.5]], "relaxed_in": "r²SCAN+rVV10", "starting_structure": "a calculated one from the Alexandria database"}, "values": {"sites": {"Y1": {"Vzz_1e21_V_per_m2": -4.3, "asymmetry": 0.73}, "Y2": {"Vzz_1e21_V_per_m2": -6.37, "asymmetry": 0.58}, "Ir": {"Vzz_1e21_V_per_m2": 25.1, "asymmetry": 0.0, "Vzz_axis": "along c", "isotope": "191Ir", "quadrupole_coupling_size_MHz": 496, "highest_NQR_line_MHz": 248}, "Te": {"Vzz_1e21_V_per_m2": -7.83, "asymmetry": 0.0}}}, "ground_state": {"method": "r²SCAN+rVV10", "program": "dft", "energy_above_hull_meV_per_atom": 22, "magnetic_order": "ferromagnetic", "kind_of_order_is_decided_in_this_method": false}, "notes_on_the_results": {"notes": ["By Löwdin's projections in the DFT code, Ir's d orbitals hold 8.09 electrons, and dxy + dx²−y² − (dxz + dyz)/2 − dz² is +0.03, with z along the axis of Vzz. These counts move charge from anions to cations, so they compare only between sites with like neighbours, and to about 0.03 electron. A positive imbalance makes Vzz more positive, but uneven p orbitals, which aren't counted, often outweigh it.", "The gradient at Ir is less sure than the known error says.", "At Y1, Y2 and Te, a coarser mesh of k-points may change the gradient by up to a quarter, or by 0.04 × 10²¹ V/m² where it is small.", "The remaining notes are on the crystal's structure and ground state.", "Another structure of this formula, one built by analogy with a form of Y₆RhTe₂, in space group Pnma, lies 19 meV per atom below the crystal.", "The magnetic order is undecided, since the lowest states are too close to rank with confidence. DFT often gives a metal weak moments that the real one lacks, so this one's may not be real."]}, "run_times": {"this_property": ["r²SCAN+rVV10 single point with electric field gradients (9 atoms, 2,000 k-points, spin-polarised): 2.5 min on 16 vCPUs (Intel Xeon).", "r²SCAN+rVV10 single point with electric field gradients on a coarser k-mesh as a check (9 atoms, 1,024 k-points, spin-polarised): 4.2 min on 4 vCPUs (Intel Xeon).", "r²SCAN+rVV10 single point (9 atoms, 432 k-points, spin-polarised): 63 s on 16 vCPUs (Intel Xeon).", "Together these used 75 vCPU-minutes."]}}